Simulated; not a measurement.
{"formula": "Pd2SbO6", "space_group": "P4_2/mnm", "property": "band gap", "method": {"name": "HSE06, without phonons or spin–orbit coupling, but for the values that name the coupling", "program": "dft", "known_error": "In our tests HSE06 closed several narrow gaps, of up to 0.3 eV, and an optical one of 0.75 eV. A zero can also be false where the real crystal has a lower symmetry."}, "notes": ["The calculation keeps the crystal's symmetry, so it could miss a gap that needs orbitals or charges to order, or atoms to pair."], "structure": {"cell": {"a": 4.628, "c": 9.437}, "sites": [["Pd", "4e", 0, 0, 0.332], ["Sb", "2a", 0, 0, 0], ["O", "4f", 0.3072, 0.3072, 0], ["O", "8j", 0.3075, 0.3075, 0.335]], "relaxed_in": "r²SCAN", "starting_structure": "a calculated one from the Alexandria database"}, "values": {"band_gap_eV": 0.0, "band_gap_with_spin_orbit_eV": 0.0}, "ground_state": {"method": "r²SCAN", "program": "dft", "energy_above_hull_meV_per_atom": 0, "band_gap_eV": 0.0, "band_gap_with_spin_orbit_eV": 0.0, "magnetic_order": "none"}, "notes_on_the_results": {"notes": ["The valence and conduction bands overlap, by at least 0.63 eV.", "When HSE06 is made self-consistent with spin–orbit coupling, any gap is still under 0.05 eV."]}, "run_times": {"this_property": ["HSE06 single point with band energies (18 atoms, 64 k-points, bands at 6 k-points): 23 s on 16 vCPUs (AMD EPYC).", "HSE06 single point (18 atoms, 64 k-points): 17 s on 16 vCPUs (AMD EPYC).", "HSE06+SOC single point (18 atoms, 64 k-points): 2.2 min on 16 vCPUs (AMD EPYC).", "Together these used 46 vCPU-minutes."]}}